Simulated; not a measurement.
{"formula": "AuSn4", "space_group": "Ccce", "property": "dilute substitutional solute", "of": {"solute": "Ru"}, "method": {"name": "r²SCAN supercell, relaxed in a fixed cell and corrected for its strain", "program": "dft", "known_error": "In pure non-magnetic metals, plain r²SCAN missed 22 measured heats of solution by 0.13 eV on average and up to 0.5, 32 changes of volume by 0.6 Å³ and up to 3.8, with transition metals' the worst, and 18 bindings with a vacancy by 0.07 eV and up to 0.2, and all three heats at saturation were 0.3 to 0.7 eV too high; no compound was checked."}, "notes": ["One atom of Ru took the place of one of Au or Sn in a supercell of 60 atoms that repeats every 11.9 Å, and the atoms were relaxed in the fixed cell. Each of two unlike sites was calculated.", "The values leave out spin–orbit coupling.", "The remaining notes are on the crystal's structure and ground state.", "r²SCAN puts grey tin, the reference for Sn, about 0.1 eV per atom too far below white tin, the metal (against the real difference in Mehl et al., arXiv:2010.07168). So a metal's formation energy can be about 0.1 eV too high for each Sn atom, as our fit to measured intermetallics also finds, with a wide scatter. That changes its energy above the hull only where elemental Sn is a competing phase."], "values": {"replaces": "Au", "heat_of_solution_from_its_element_eV": -0.86, "chemical_potential_of_the_replaced_atom_for_that_heat_from_its_element_eV": -0.29, "heat_of_solution_at_saturation_eV": -0.3, "change_of_volume_Å3_per_solute_atom": -12.8}, "structure": {"origin_choice": 2, "cell": {"a": 6.577, "b": 11.853, "c": 6.538}, "sites": [["Au", "4a", 0, 0.25, 0.25], ["Sn", "16i", 0.1647, 0.1194, 0.5852]], "relaxed_in": "r²SCAN", "starting_structure": "a measured one from the Crystallography Open Database"}, "ground_state": {"method": "r²SCAN", "program": "dft", "energy_above_hull_meV_per_atom": 85, "magnetic_order": "none"}, "notes_on_the_results": {"notes": ["Its heat of solution on Au is −0.86 eV, counted from hcp Ru (space group P6_3/mmc), so dissolving it gives off heat. By these energies the host lies above a mixture of other phases, and so can't grow in equilibrium. The conditions that those would set stand in for its growth, with a chemical potential, counted from the element at 0 K, of −0.29 eV for Au. The heat would be 0.71 eV on Sn. At saturation the heat on Au is −0.30 eV, with chemical potentials, counted from the elements at 0 K, of −0.55 eV for Ru and −0.29 eV for Au, in equilibrium with elemental Sn, solid Au₂Sn₃ from our own calculations and solid Ru₃Sn₇ from the Materials Project. That heat depends on how stable solid Au₂Sn₃ really is, for which only a predicted structure was used. With little or no cost even then, it may dissolve far beyond the dilute limit, or form a compound that isn't listed. The host lies 85 meV per atom above its competing phases of other formulas, and is taken as level with them for the chemical potentials, which is a convention: setting them by the host and some of those phases could move a heat by many times that much.", "With the Ru on Au, relaxing moves the nearest atoms: 8 Sn by 0.15 Å inwards. The Ru stays on the site, and as nearest neighbours has 8 Sn at 2.75 Å. By the cell's stress and the host's bulk modulus, each atom of Ru would shrink the crystal by 12.8 Å³, or 50% of a mean atom's volume. For the fixed cell's strain, 0.01 eV has been taken off its energy there. The Ru has next to no moment.", "On Sn the Ru would change the volume by −3.3 Å³, ends 0.87 Å off the site, and has 8 Sn at 2.70 to 2.98 Å and 2 Au at 2.92 to 3.05 Å.", "No site between the atoms was calculated. Each cell was relaxed again after the Ru had been pushed 0.3 Å off its place, so that no symmetry could hold it. That gained no more than 0.02 eV. A lower form may still have been missed. Zero-point motion and the entropy of vibrations are left out.", "The remaining notes are on the crystal's structure and ground state.", "The crystal's relaxation began in space group Aea2 with 10 atoms in the primitive cell, and ended within 0.03 Å of the higher symmetry of space group Ccce."]}, "run_times": {"this_property": ["Choice of a supercell: 2 s on 16 vCPUs (Intel Xeon).", "r²SCAN single point, 7 runs: from 13 s (10 atoms, 750 k-points) to 7.2 min (60 atoms, 5×5×5 k-mesh) on 16 vCPUs (AMD EPYC), summing to 16 min.", "r²SCAN relaxation in a fixed cell, 6 runs (60 atoms, 16 k-points): from 75 s (4 steps) to 5.2 min (12 steps) on 16 vCPUs (AMD EPYC), summing to 16 min.", "Together these used 8.6 vCPU-hours.", "Its runs, timed or not, include those on the perfect crystal, but not any shared ones behind its elements' energies and its competing phases."]}}